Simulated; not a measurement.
{"formula": "Ag2SnSe2S", "space_group": "Cmc2_1", "property": "Pockels effect", "method": {"name": "r²SCAN perturbation theory for χ⁽²⁾, the Raman tensors and the Born charges, and r²SCAN+rVV10 finite displacements for the vibrations at Γ, in a clamped cell at 0 K and at low optical frequency", "program": "The DFT code, with our own scripts for combining those by Veithen, Gonze and Ghosez's formula", "known_error": "The error of these figures isn't known, since our tests against measurement counted no such run."}, "notes": ["Where a cation has a lone pair, as Pb, Bi and Sn can, r²SCAN can greatly overstate the polar distortion, as it did in PbTiO₃ and Sn₂P₂S₆.", "The values leave out spin–orbit coupling.", "The remaining notes are on the crystal's structure and ground state.", "r²SCAN+rVV10 puts Cu's and Ag's filled d levels too high, so such a compound's gap is typically 0.6 to 1.1 eV too narrow, and can close."], "caution": "Some of these results are doubtful; see the notes after them.", "structure": {"cell": {"a": 12.493, "b": 7.324, "c": 6.826}, "sites": [["Ag", "8b", 0.1465, 0.1598, 0], ["Sn", "4a", 0, 0.3315, 0.4779], ["Se", "8b", 0.1699, 0.178, 0.3801], ["S", "4a", 0, 0.3517, 0.8466]], "relaxed_in": "r²SCAN+rVV10", "starting_structure": "a calculated one from the Alexandria database"}, "values": {"largest_r_pm_per_V": null, "largest_n3r_pm_per_V": null, "largest_n3r_over_the_permittivity_along_the_field_pm_per_V": null}, "ground_state": {"method": "r²SCAN+rVV10", "program": "dft", "energy_above_hull_meV_per_atom": 39, "magnetic_order": "none"}, "notes_on_the_results": {"notes": ["This run failed a check, so its figures are only in these notes, as calculated, and aren't given as values. In r²SCAN+rVV10 the gap is only 0.23 eV, under our limit of 0.3 eV, below which a response of third order may be far off. In r²SCAN+rVV10 the least direct gap is only 0.32 eV, under our limit of 0.7 eV, below which a response of third order depends strongly on the gap, and may not be converged.", "The electrons' response keeps r²SCAN's own gap, which is about 0.3 eV on its k-mesh, though a mesh can miss the band edges. The cell is clamped, as above its acoustic resonances, so the part that a piezoelectric strain adds is left out.", "r in pm/V, with its electrons' and its ions' parts in brackets, and x, y and z along a, b and c: r₃₃ = −11.0 (−6.64, −4.40), r₁₃ = +6.43 (+3.82, +2.61), r₅₁ = +5.56 (+3.27, +2.29), r₂₃ = +5.29 (+2.28, +3.01), r₄₂ = +3.08 (+2.10, +0.97), and symmetry gives the rest.", "The largest coefficient for any polarisation of the light and direction of the field is 11.0 pm/V, for light polarised along c and a field along c. The clamped permittivity along that field is 13.8.", "Of that coefficient, taken as positive, the electrons give +6.64 pm/V and the ions +4.40. The ions' largest parts come from the vibrations at 146 cm⁻¹ (+4.82 pm/V, with its kinetic energy 67% on Se and 29% on Ag) and 299 cm⁻¹ (+0.73 pm/V, with 87% on S and 11% on Sn).", "The electrons' refractive index n at low frequency is 2.947 for light polarised along a, 3.061 along b and 3.186 along c. A field E changes the refractive index n by −n³rE/2.", "The product n³r reaches 357 pm/V, for about the same light and field as r.", "The ratio of n³r to the clamped permittivity along the field reaches 25.8 pm/V, for about the same light and field as r."]}, "run_times": {"this_property": ["r²SCAN DFPT Raman tensors and χ⁽²⁾ with their ground state (12 atoms, 4×4×4 k-mesh, 392-point k-mesh for the density and further k-points of its own for the field's response): 22 min on 16 vCPUs (AMD EPYC).", "r²SCAN+rVV10 finite-difference Γ-point phonons with their ground state (12 atoms, 120 k-points): 3.8 min on 16 vCPUs (AMD EPYC).", "r²SCAN DFPT permittivity and Born charges with their ground state (12 atoms, 120 k-points, further k-points of its own for the field's response): 4.3 min on 16 vCPUs (Intel Xeon).", "Together these used 8.0 vCPU-hours."]}}